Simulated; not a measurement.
{"formula": "Ni2AuSe3", "space_group": "P-3m1", "property": "electric field gradients and quadrupole couplings", "method": {"name": "r²SCAN", "program": "our DFT code", "known_error": "These runs use's own PAW data, which differ from the ground state's."}, "notes": ["The gradients are for atoms at rest. Vzz is the tensor's principal value of largest size. A coupling is the size of eQVzz/h, for the isotope's tabulated quadrupole moment Q (Stone, IAEA, INDC(NDS)-0833, 2021). A site's number counts its element's sites in the structure's order.", "Spin–orbit coupling is left out, which can move the gradients at and beside Au. In our tests it moved some heavy elements' by next to nothing, and Bi's in Bi₂Se₃ by over half."], "caution": "Some of these results are doubtful; see the notes after them.", "structure": {"cell": {"a": 7.025, "c": 5.034}, "sites": [["Ni", "1a", 0, 0, 0], ["Ni", "3e", 0.5, 0, 0], ["Au", "2d", "1/3", "2/3", 0.3402], ["Se", "6i", 0.1745, 0.8255, 0.7657]], "relaxed_in": "r²SCAN", "starting_structure": "a calculated one from the Alexandria database"}, "values": {"sites": {"Ni1": {"Vzz_1e21_V_per_m2": 1.17, "asymmetry": 0.0, "isotope": "61Ni", "quadrupole_coupling_size_MHz": 4.58, "highest_NQR_line_MHz": 2.29}, "Ni2": {"Vzz_1e21_V_per_m2": -3.38, "asymmetry": 0.24, "isotope": "61Ni", "quadrupole_coupling_size_MHz": 13.2, "highest_NQR_line_MHz": 6.68}, "Au": {"Vzz_1e21_V_per_m2": -7.02, "asymmetry": 0.0, "Vzz_axis": "along c", "isotope": "197Au", "quadrupole_coupling_size_MHz": 92.8, "highest_NQR_line_MHz": 46.4}, "Se": {"Vzz_1e21_V_per_m2": 11.6, "asymmetry": 0.75}}}, "ground_state": {"method": "r²SCAN", "program": "our DFT code", "energy_above_hull_meV_per_atom": 59, "magnetic_order": "none"}, "notes_on_the_results": {"notes": ["By Löwdin's projections in our DFT code, Au's d orbitals hold 9.75 electrons, and dxy + dx²−y² − (dxz + dyz)/2 − dz² is +0.04, with z along the axis of Vzz. These counts move charge from anions to cations, so they compare only between sites with like neighbours, and to about 0.03 electron. A positive imbalance makes Vzz more positive, but uneven p orbitals, which aren't counted, often outweigh it.", "The gradient at Au is less sure than the known error says. Those of linear gold(I) were 11 to 38% too small, and those of square-planar gold(III) up to 1.9 mm/s off, most of all where the measured one is near zero.", "The gradient at Ni1 and Ni2 is less sure than the known error says. In our repeats of gradients over 0.3 × 10²¹ V/m² that passed our other checks, our DFT code's and VASP's sizes differed by over a quarter at 17 of 48 sites of Ni, against 4% of the sites of most other elements.", "At Ni1, Ni2 and Se, a coarser mesh of k-points may change the gradient by up to a quarter, or by 0.04 × 10²¹ V/m² where it is small."]}, "run_times": {"this_property": ["Our DFT code, r²SCAN single point with electric field gradients (12 atoms, 1,125 k-points): 2.6 min on 4 vCPUs (Intel Xeon).", "Our DFT code, r²SCAN single point with electric field gradients on a coarser k-mesh as a check (12 atoms, 480 k-points): 75 s on 4 vCPUs (Intel Xeon).", "Our DFT code, r²SCAN single point (12 atoms, 480 k-points): 47 s on 4 vCPUs (AMD EPYC).", "Together these used 19 vCPU-minutes."]}}